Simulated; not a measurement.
{"material": "amorphous SiO₂/largely crystalline HfO₂ with an oxide layer of 75% Ti and 25% Te", "family": "dipole layers between amorphous silica and largely crystalline hafnia", "design": {"dopant": "Ti", "codopant": "Te", "share": 25}, "added_cations_1e14_per_cm2": {"Te": 1.81, "Ti": 5.44}, "method": "Learned potentials made this structure. NEP89 quenched the two films, and PET-MAD relaxed them, and then, with every mass set to 25 u, melted the middle of the stack at 5000 K, held it at 3200 K for 4.5 ps, cooled it to 1400 K in 9 ps and then to 100 K, and relaxed it. r²SCAN at 500 eV (PAW, Γ point, dipole correction) then relaxed it for up to 12 steps, towards 0.12 eV/Å. Atoms tagged 0 stayed where the potentials put them, and those tagged 2 moved as one body. The undoped stacks' and crystalline oxides' values were calculated beforehand in the DFT code, with the same PAW files. A threshold shift is the vacuum step of a blank, which is the same stack with a layer of HfO₂, less this stack's.", "check_against_measurements": "This method missed its check: for six elements, differences between mean shifts were 0.32 V off, where 0.25 was allowed and predicting no change gives 0.44. That supports a large change's direction, and not its size. The other quantities are unchecked. No measured shift was compared for Te. Measured with Ti alone, in other stacks: about +0.25 V for 1 nm of its oxide (Maeng et al., Applied Physics Letters 96, 082905, 2010).", "limits": "There is no silicon channel, gate metal or fixed charge, and the layer was put at the interface by hand. The potentials have no explicit long-range electrostatics. PET-MAD's energies favour large dipoles more than r²SCAN's do, so it probably exaggerates differences between layers. The slab's free faces can set its gap. The melt's height is fixed by an assumed volume for each oxide, which the added thickness mostly repeats.", "note": "This is one small glass. Its step scatters from glass to glass by 0.6 to 1.2 V, depending on the layer, so only the mean of many is a prediction. A state's shares are as the DFT code divides it among the atoms, and another division would give other shares.", "zero_of_the_shifts": "The blank only adds HfO₂ to HfO₂, which should shift nothing, yet its vacuum step lies 0.26 ± 0.05 V from that of the stack with no layer, for an unknown cause. So the zero of these shifts is unsure by about that much, and those from the blank were mostly more negative than the measured ones.", "threshold_shift_of_all_cells_V": {"mean": -0.373, "standard_error": 0.063, "cells": 126, "mean_from_the_stack_with_no_layer": -0.104}, "r2SCAN": {"vacuum_step_hafnia_less_silica_eV": -1.023, "slab_gap_eV": 3.292, "highest_filled_state_shares": {"O": 0.95, "Si": 0.0, "Hf": 0.04, "Ti": 0.01, "Te": 0.0}, "lowest_empty_state_shares": {"O": 0.39, "Si": 0.01, "Hf": 0.03, "Ti": 0.07, "Te": 0.51}, "threshold_shift_V": -0.652, "largest_force_left_eV_per_angstrom": 0.103, "dopants": {"Te": {"effective_coordination_number": 3.38, "oxygen_bond_angstrom": 1.937, "share_of_its_oxygens_on_Si": 0.33, "share_of_its_oxygens_on_Hf": 0.5}, "Ti": {"effective_coordination_number": 4.45, "oxygen_bond_angstrom": 1.88, "share_of_its_oxygens_on_Si": 0.21, "share_of_its_oxygens_on_Hf": 0.71}}, "Si_O_Si_bridges": 41, "oxygens_on_one_Si": 13, "O_O_bonds": 0}, "structure_from_the_learned_potentials": {"cell_angstrom": [10.5, 10.5, 30.0], "elements": "O O O Si O O O Si Si Si O O O O Si O O O O O O O O O O Si Si O O O Si Si O Si O O Si O O O Si Si Si O Si O O Si O O O O O O O O Si O Si O O Si Si O Si O Si Si O Si O O O Hf O O Hf O O Hf O O O Hf O O Hf Hf Hf O O Hf Hf O O O Hf Hf O O O O O O O Hf O Hf Hf Hf O O O O O O O Hf O O Hf O O Hf O Hf O O O Hf Hf O Hf O O O O O O O O Hf Hf O O O Ti O O O O Te O Ti Ti Ti O Te Ti O O Ti O O O O O O", "tags": "100111011010110110000010100110101110001000001010011100100010110000110111221221111112122221112211212222122111121212221111221121111111212112222121111111111111111111111111", "positions_angstrom": [[8.65, 9.617, 11.988], [8.244, 7.063, 5.476], [1.873, 1.411, 7.295], [6.192, 3.375, 12.032], [3.172, 5.923, 12.744], [2.324, 6.254, 10.453], [1.326, 9.439, 7.564], [6.612, 6.088, 10.998], [9.999, 2.678, 9.95], [7.905, 9.722, 8.771], [10.133, 6.457, 16.099], [9.821, 8.393, 6.754], [7.092, 7.503, 11.56], [2.725, 1.42, 11.486], [4.308, 3.884, 6.684], [0.917, 3.104, 10.606], [7.206, 2.27, 12.538], [9.495, 9.501, 9.101], [7.973, 9.884, 5.56], [5.726, 4.216, 5.961], [7.394, 2.097, 5.828], [3.8, 10.243, 7.789], [9.425, 1.074, 13.493], [7.485, 3.846, 7.877], [7.345, 5.889, 9.571], [7.238, 3.66, 6.264], [0.405, 1.994, 7.044], [1.904, 3.423, 13.089], [6.888, 4.873, 12.026], [1.698, 5.361, 8.031], [2.273, 10.35, 11.486], [2.68, 9.256, 8.412], [5.78, 3.168, 10.424], [2.148, 2.9, 11.619], [9.395, 1.478, 10.849], [7.784, 0.582, 7.89], [1.443, 4.853, 6.5], [3.001, 4.612, 5.99], [4.84, 3.333, 12.909], [8.394, 4.509, 5.486], [8.338, 4.94, 8.735], [3.43, 1.327, 7.684], [1.965, 6.646, 8.97], [0.536, 7.417, 9.027], [7.159, 9.125, 11.563], [4.382, 4.26, 8.288], [9.183, 4.078, 9.828], [0.031, 8.687, 8.156], [7.431, 8.528, 7.732], [2.443, 9.698, 9.986], [3.337, 3.945, 10.8], [2.344, 7.064, 14.918], [0.649, 3.451, 6.407], [0.347, 5.81, 5.697], [6.957, 9.696, 10.046], [4.195, 2.248, 6.597], [9.213, 5.822, 6.012], [9.158, 5.789, 7.639], [3.695, 6.472, 14.184], [9.852, 1.128, 6.164], [3.212, 9.654, 12.596], [2.115, 3.368, 17.302], [8.248, 0.815, 6.336], [3.086, 7.684, 8.351], [8.273, 8.459, 6.317], [10.147, 2.132, 8.44], [3.538, 5.618, 11.258], [4.428, 3.299, 9.601], [3.798, 1.894, 9.156], [9.665, 0.387, 12.052], [0.694, 10.319, 11.9], [5.985, 9.678, 12.479], [9.307, 1.011, 22.249], [5.383, 9.848, 22.949], [8.639, 2.132, 19.712], [4.109, 2.705, 24.147], [5.582, 6.168, 22.637], [0.128, 7.828, 19.311], [9.679, 7.819, 21.854], [2.384, 4.301, 20.408], [1.768, 6.222, 20.731], [4.044, 4.888, 19.35], [4.717, 1.003, 17.249], [3.003, 7.731, 23.893], [7.94, 0.732, 16.242], [1.215, 4.381, 22.454], [5.476, 2.635, 22.607], [7.937, 0.968, 23.785], [0.545, 6.377, 22.437], [6.727, 8.749, 16.305], [5.904, 2.304, 20.454], [7.625, 1.612, 14.399], [2.763, 4.384, 23.756], [3.564, 9.686, 24.342], [9.061, 3.79, 21.929], [7.342, 6.894, 21.567], [0.144, 2.579, 22.714], [8.554, 7.678, 19.988], [6.182, 8.117, 23.438], [7.031, 5.956, 24.134], [3.969, 4.288, 22.111], [6.497, 4.354, 22.23], [3.187, 1.714, 15.059], [8.897, 9.489, 23.747], [1.308, 8.326, 22.984], [0.049, 6.087, 18.202], [10.279, 4.791, 13.762], [2.524, 0.93, 20.673], [8.294, 4.066, 19.881], [8.158, 7.59, 23.308], [3.734, 3.59, 17.065], [9.305, 2.638, 24.266], [8.524, 7.081, 14.27], [1.632, 2.714, 24.319], [1.733, 6.14, 24.198], [1.287, 0.722, 22.778], [8.743, 9.657, 20.51], [5.262, 6.271, 18.437], [4.263, 5.198, 14.936], [6.018, 9.445, 21.044], [10.394, 9.818, 22.185], [4.036, 7.758, 22.235], [3.629, 10.03, 19.761], [5.08, 3.127, 18.823], [6.32, 0.025, 24.524], [7.836, 7.18, 16.227], [1.237, 2.516, 20.901], [1.174, 9.912, 20.534], [1.83, 1.774, 17.377], [2.081, 8.379, 19.337], [4.477, 3.256, 14.894], [5.898, 0.39, 14.734], [8.069, 4.282, 23.632], [6.787, 2.79, 17.744], [6.6, 0.907, 22.22], [9.503, 5.706, 20.054], [8.752, 7.217, 17.959], [6.83, 2.721, 24.115], [9.461, 6.014, 23.644], [3.986, 0.909, 22.271], [4.188, 5.996, 24.156], [7.453, 0.71, 20.23], [2.862, 1.104, 23.917], [4.043, 7.606, 19.401], [4.465, 7.21, 16.83], [4.76, 7.676, 13.92], [7.698, 3.849, 16.692], [8.948, 3.13, 15.334], [2.334, 9.44, 17.583], [6.482, 10.355, 18.651], [1.306, 4.034, 15.977], [0.358, 3.11, 14.579], [6.785, 5.554, 16.661], [2.923, 7.971, 16.478], [4.646, 9.505, 13.764], [3.134, 0.62, 16.529], [6.547, 7.655, 19.105], [10.364, 6.649, 14.238], [5.273, 9.111, 19.514], [6.43, 3.106, 15.214], [6.489, 4.777, 19.311], [6.399, 0.022, 16.603], [3.601, 9.549, 15.441], [3.364, 2.448, 19.682], [9.036, 4.397, 17.901], [4.979, 6.048, 10.727], [1.441, 4.277, 18.526], [1.885, 6.947, 17.745]]}, "structure_after_r2SCAN": {"cell_angstrom": [10.5, 10.5, 30.0], "elements": "O O O Si O O O Si Si Si O O O O Si O O O O O O O O O O Si Si O O O Si Si O Si O O Si O O O Si Si Si O Si O O Si O O O O O O O O Si O Si O O Si Si O Si O Si Si O Si O O O Hf O O Hf O O Hf O O O Hf O O Hf Hf Hf O O Hf Hf O O O Hf Hf O O O O O O O Hf O Hf Hf Hf O O O O O O O Hf O O Hf O O Hf O Hf O O O Hf Hf O Hf O O O O O O O O Hf Hf O O O Ti O O O O Te O Ti Ti Ti O Te Ti O O Ti O O O O O O", "tags": "100111011010110110000010100110101110001000001010011100100010110000110111221221111112122221112211212222122111121212221111221121111111212112222121111111111111111111111111", "positions_angstrom": [[8.747, 9.623, 11.949], [8.244, 7.063, 5.476], [1.873, 1.411, 7.295], [6.258, 3.381, 12.025], [3.283, 5.991, 12.735], [2.341, 6.24, 10.448], [1.326, 9.439, 7.564], [6.633, 6.129, 10.984], [10.049, 2.705, 9.944], [7.905, 9.722, 8.771], [10.365, 6.601, 16.091], [9.821, 8.393, 6.754], [7.137, 7.532, 11.56], [2.73, 1.455, 11.476], [4.308, 3.884, 6.684], [0.993, 3.173, 10.513], [7.341, 2.338, 12.529], [9.495, 9.501, 9.101], [7.973, 9.884, 5.56], [5.726, 4.216, 5.961], [7.394, 2.097, 5.828], [3.8, 10.243, 7.789], [9.543, 1.059, 13.508], [7.485, 3.846, 7.877], [7.368, 5.914, 9.561], [7.238, 3.66, 6.264], [0.405, 1.994, 7.044], [1.921, 3.507, 13.03], [6.884, 4.909, 12.006], [1.698, 5.361, 8.031], [2.341, 10.37, 11.485], [2.68, 9.256, 8.412], [5.817, 3.15, 10.419], [2.173, 2.944, 11.582], [9.518, 1.505, 10.881], [7.784, 0.582, 7.89], [1.443, 4.853, 6.5], [3.001, 4.612, 5.99], [4.932, 3.295, 12.935], [8.394, 4.509, 5.486], [8.338, 4.94, 8.735], [3.43, 1.327, 7.684], [1.965, 6.646, 8.97], [0.536, 7.417, 9.027], [7.243, 9.152, 11.57], [4.382, 4.26, 8.288], [9.194, 4.083, 9.823], [0.031, 8.687, 8.156], [7.431, 8.528, 7.732], [2.476, 9.706, 9.987], [3.405, 3.966, 10.806], [2.548, 7.124, 14.936], [0.649, 3.451, 6.407], [0.347, 5.81, 5.697], [6.982, 9.714, 10.058], [4.195, 2.248, 6.597], [9.213, 5.822, 6.012], [9.158, 5.789, 7.639], [3.868, 6.532, 14.16], [9.852, 1.128, 6.164], [3.322, 9.711, 12.581], [2.345, 3.474, 17.333], [8.248, 0.815, 6.336], [3.086, 7.684, 8.351], [8.273, 8.459, 6.317], [10.147, 2.132, 8.44], [3.589, 5.65, 11.241], [4.462, 3.291, 9.601], [3.798, 1.894, 9.156], [9.765, 0.387, 12.061], [0.774, 10.282, 11.915], [6.125, 9.761, 12.512], [9.629, 1.177, 22.271], [5.706, 10.014, 22.971], [8.922, 2.287, 19.737], [4.432, 2.871, 24.169], [5.905, 6.335, 22.659], [0.378, 7.972, 19.308], [9.998, 7.987, 21.863], [2.676, 4.461, 20.432], [2.057, 6.392, 20.73], [4.322, 5.047, 19.354], [4.912, 1.083, 17.205], [3.325, 7.897, 23.915], [8.126, 0.785, 16.224], [1.537, 4.547, 22.476], [5.799, 2.801, 22.629], [8.259, 1.135, 23.807], [0.868, 6.544, 22.459], [6.935, 8.806, 16.319], [6.221, 2.483, 20.468], [7.782, 1.694, 14.4], [3.085, 4.55, 23.778], [3.886, 9.852, 24.364], [9.38, 3.953, 21.952], [7.65, 7.056, 21.588], [0.467, 2.746, 22.736], [8.838, 7.84, 20.007], [6.504, 8.283, 23.46], [7.354, 6.122, 24.156], [4.291, 4.454, 22.133], [6.82, 4.52, 22.252], [3.31, 1.824, 15.075], [9.219, 9.656, 23.769], [1.631, 8.492, 23.006], [0.285, 6.221, 18.213], [10.381, 4.824, 13.882], [2.815, 1.079, 20.696], [8.559, 4.208, 19.918], [8.48, 7.756, 23.33], [3.964, 3.697, 17.079], [9.628, 2.804, 24.288], [8.744, 7.144, 14.252], [1.954, 2.88, 24.341], [2.056, 6.306, 24.22], [1.609, 0.888, 22.8], [8.994, 9.815, 20.518], [5.536, 6.428, 18.436], [4.47, 5.252, 14.871], [6.283, 9.641, 21.048], [10.716, 9.985, 22.207], [4.359, 7.924, 22.257], [3.885, 10.176, 19.77], [5.352, 3.291, 18.854], [6.643, 0.192, 24.546], [8.102, 7.278, 16.225], [1.54, 2.676, 20.928], [1.439, 10.072, 20.545], [2.068, 1.884, 17.464], [2.326, 8.52, 19.353], [4.69, 3.313, 14.938], [6.06, 0.496, 14.74], [8.391, 4.448, 23.654], [7.012, 2.88, 17.739], [6.922, 1.073, 22.242], [9.782, 5.839, 20.06], [8.991, 7.336, 17.969], [7.153, 2.887, 24.137], [9.784, 6.18, 23.666], [4.309, 1.075, 22.293], [4.51, 6.163, 24.178], [7.719, 0.862, 20.222], [3.184, 1.271, 23.939], [4.301, 7.766, 19.364], [4.683, 7.284, 16.802], [4.902, 7.757, 13.876], [7.934, 3.957, 16.716], [9.169, 3.136, 15.4], [2.558, 9.544, 17.586], [6.719, 10.504, 18.647], [1.509, 4.097, 16.001], [0.541, 3.154, 14.637], [7.033, 5.679, 16.67], [3.135, 8.046, 16.49], [4.761, 9.587, 13.757], [3.312, 0.711, 16.542], [6.798, 7.804, 19.148], [10.568, 6.689, 14.225], [5.534, 9.262, 19.525], [6.655, 3.229, 15.209], [6.773, 4.925, 19.293], [6.592, 0.081, 16.59], [3.774, 9.638, 15.43], [3.665, 2.602, 19.726], [9.272, 4.515, 17.913], [5.008, 6.102, 10.671], [1.707, 4.407, 18.552], [2.12, 7.06, 17.767]]}, "run_times": ["melt and quench of 2 cells with the learned potential PET-MAD, 64 runs (168 atoms): 2,744 to 5,994 s each on 4 vCPUs (AMD EPYC, Intel Xeon).", "r²SCAN relaxation, 128 runs (168 atoms): 97 to 1,153 s each on 16 vCPUs (AMD EPYC, Intel Xeon).", "HSE06 single point, 4 runs (168 atoms): 422 to 689 s each on 16 vCPUs (AMD EPYC, Intel Xeon)."]}